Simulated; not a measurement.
{"property": "core-level binding energies and their shifts (XPS)", "surface": "α-cristobalite SiO₂(101) with 2.4 OSiMe₃ and 2.4 OH per nm²", "species": "ClF3 (chlorine trifluoride), after a reaction on the surface. It is split into CH3Cl (with CH3 from the slab, with no bond to the surface), CH3F (with CH3 from the slab, with no bond to the surface) and 2 × F (bonded to the surface's Si). Within the adsorbate 3 Cl–F bonds opened. Within the slab 2 Si–C bonds opened.", "structure_from": "r²SCAN+rVV10 in our DFT code relaxed it, after a search with a learned potential. That search was for the whole adsorbate and met this product on the way, so other products may lie lower, and the barrier to it wasn't calculated. In that functional it lies at -9.17 eV from the clean slab and the free adsorbate.", "series": ["Core levels of the products of the adsorption of fluorinating gases on α-cristobalite SiO₂(101) with 2.4 OSiMe₃ and 2.4 OH per nm², changing the gas", "Core levels of the products of the adsorption of the compounds MF3 on α-cristobalite SiO₂(101) with 2.4 OSiMe₃ and 2.4 OH per nm², changing the central atom M", "Core levels of the products of the adsorption of ClF3 on the metals, nitrides and oxides that meet in selective deposition, changing the surface", "Core levels of the products of the adsorption of ClF3 on α-cristobalite SiO₂(101), changing how the surface is ended"], "slab": "The slab was cut from the bulk crystal, with two sheets of tetrahedra. Its lowest layers are held at the bulk's places, and their cut bonds are capped with H. Its top was annealed with the learned potential PET-MAD-S 1.6, and r²SCAN+rVV10 then chose among several forms. SiMe₃ took the place of H in half of the silanols. Here its cell has 64 O, 36 Si, 48 H, 12 C, Cl and 3 F in all, on 1.63 nm², which makes 0.61 of the added species per nm². The groups are crowded, and this is one of several ways to place them.", "definition": "A binding energy is the energy that takes one electron out of that atom's core shell, with the other electrons relaxed and the nuclei held, as in the main line of an X-ray photoelectron spectrum (XPS). It counts from the clean face's vacuum level, with the substrate's own lines held where they are on the clean face, as spectra are aligned in practice. A measured spectrum counts from the sample's Fermi level, and so lies several eV lower, so it's the distances between the lines here, the substrate's included, that compare with one. A shift is this line less the other, so that a positive one is a higher binding energy. Its initial-state part is the change in the depth of the shell's Kohn–Sham level without a hole, and its final-state part is the rest, which is negative where the hole is better screened. Satellites, multiplets and vibrations are left out.", "method": "Plane-wave PAW DFT in VASP 6.6.1, in r²SCAN, HSE06 and PBEsol, all on that one structure, with a cutoff of 450 eV, real-space projectors, Gaussian smearing of 0.05 eV, the Γ point, and the Coulomb kernel cut off across the vacuum. The PAW files are O, Si_GW, H, C, Cl_GW and F. Each energy is the difference of two self-consistent total energies, with and without the hole (ΔSCF). The hole is spherical and has no spin, and the rest of the core is frozen. The runs have no spin. The electron leaves the slab. Our own classical correction turns the thin slab, with a hole in every cell, into a thick solid with one hole. It treats the hole as a charge in a layered dielectric (after Komsa and Pasquarello, Phys. Rev. Lett. 110, 095505, 2013), whose permittivity is the slab's own answer to a field in r²SCAN. With a hole the bands' fillings are held, with few or no empty bands, so VASP's warnings of too few bands and of their order are expected. The energy is minimised until a step gains under 3 meV, or for at most 16 steps (twice, if those still gain over 30), in PBEsol from the ground state's orbitals, and then in each other functional from the last one's. That aims at the state which grows out of the ground state, though where the hole pulls an empty level down, electrons can drift into it. Charges are Bader's, from critic2, and count the hole's own. They're only a rough guide to a shift, since a hole makes its atom's basin swell, and the border between two atoms of one element moves easily. So a species' gain of Bader electrons overstates what the hole draws from the slab, most of all where its atom is bonded to the surface. A bond here is a distance within about 0.4 Å of the sum of two covalent radii.", "scale": "The calculation gives only differences, so each functional is made to match one measured line of each element, which no shift depends on: F 1s at 694.31 eV in HF gas (as given by Beach, 1985); Cl 2p3/2 at 207.39 eV in HCl gas (as given by Beach, 1985); Si 2p3/2 at 107.1 eV in SiH4 gas (our estimate from the 107.3 eV that Ozaki et al., 2016 give for Si 2p, which we take for the doublet's centre); C 1s at 290.84 eV in CH4 gas (as given by Wang and Chong, 2025); O 1s at 539.9 eV in H2O gas (as given by Ozaki et al., 2016).", "known_errors": "Our lab check was on OH, water and small molecules on oxides, half of them on TiO₂. r²SCAN missed 14 measured shifts between two lines of one element in one sample by 0.30 eV on average, or 11% of their mean size (HSE06 by 0.31 eV and PBEsol by 0.29 eV), and by 1.1 at most, and had the right sign in 14 of the 14 of 0.2 eV or more. It missed 4 distances between lines of unlike elements by 0.34 eV on average, or 0.16% (HSE06 by 0.26 eV and PBEsol by 0.53 eV), and by 0.5 at most. That met our own marks. It had no case like this one, with such a species on this sort of substrate, so these values' errors may be larger. On the molecules by which we chose the PAW files, r²SCAN's shifts differed on average from those of all-electron PySCF, whose whole core relaxes, by 0.03 eV for F (3%; 8 molecules; 0.01 eV in the final-state part alone), 0.09 eV for Cl (3%; 7 molecules; 0.03 eV in the final-state part alone), 0.18 eV for Si (7%; 6 molecules; 0.11 eV in the final-state part alone), 0.05 eV for C (1%; 10 molecules; 0.03 eV in the final-state part alone) and 0.03 eV for O (2%; 8 molecules; 0.05 eV in the final-state part alone). In tests on a few insulators and semiconductors, a line moved by 0.03 eV on average and 0.16 at most with the holes twice as far apart, at the same coverage (21 holes, in PBEsol); by 0.03 eV on average and 0.10 at most with a thicker slab (9 holes, in PBEsol); by 0.01 eV on average and 0.08 at most with a finer k-mesh (15 holes, in PBEsol); by 0.03 eV on average and 0.13 at most with a cutoff of 600 eV and exact projectors (9 holes, in r²SCAN). Between our thin slabs of one compound, the distance of the substrate's own lines from each other varies by up to about 0.4 eV (0.7 in SrTiO₃). No shift of a surface species from a free molecule was checked against measurements, and such a one also has the error of the face's vacuum level. The lines are for this coverage, and include the field of the species in the other cells. In three PBEsol tests outside metals, a quarter of the coverage moved a line by 0.14 to 0.37 eV, or 14 to 27% of the species' change to the vacuum level. A line also depends on its structure: bonds 0.02 Å shorter moved one molecule's Hf 4f by 0.22 eV.", "substrate": {"about": "Its own lines are of a hole on one atom near the clean slab's middle, which is only 7 Å under its outermost atoms, moved by their initial-state shifts to the mean of that element's atoms there.", "binding_energy_eV": {"Si 2p3/2": {"r²SCAN": 107.84, "HSE06": 107.87, "PBEsol": 107.58}, "O 1s": {"r²SCAN": 537.27, "HSE06": 537.23, "PBEsol": 537.22}}, "electronic_permittivity_in_the_slab's_middle_in_r²SCAN": 2.2, "change_of_the_vacuum_level_from_the_clean_face's_in_r²SCAN_eV": 0.19}, "lines": [{"line": "F 1s", "atom": "F1", "which_is": "F, bonded to Si of the surface", "atoms_like_it_with_itself": 2, "bond_lengths_ang": {"surface Si": [1.6]}, "height_over_the_clean_face's_outermost_heavy_atom_ang": -1.5, "binding_energy_eV": {"r²SCAN": 690.99, "HSE06": 690.89, "PBEsol": 690.9}, "shifts": [{"from": "free ClF3's F bonded to Cl (the mean of 3 such atoms, at 693.16 eV in r²SCAN, which lie from 692.35 to 694.77)", "eV": {"r²SCAN": -2.17, "HSE06": -2.22, "PBEsol": -2.27}, "initial-state_part_in_r²SCAN_eV": -2.06, "final-state_part_in_r²SCAN_eV": -0.11}], "in_r²SCAN": {"bader_charge_without_and_with_the_hole_e": [-0.86, -0.04], "species'_gain_of_bader_electrons_with_the_hole": 0.19, "range_of_the_like_atoms'_initial-state_shifts_from_this_one_eV": [0.0, 0.14], "correction_for_the_hole's_images_already_included_eV": 2.19}}, {"line": "Cl 2p3/2", "atom": "Cl2", "which_is": "Cl, bonded to C of the surface", "atoms_like_it_with_itself": 1, "bond_lengths_ang": {"surface C": [1.79]}, "hydrogen_bonds": ["accepted from O, 2.46 Å from the H"], "height_over_the_clean_face's_outermost_heavy_atom_ang": -1.2, "binding_energy_eV": {"r²SCAN": 204.85, "HSE06": 204.84, "PBEsol": 204.88}, "shifts": [{"from": "free ClF3's Cl bonded to 3 F", "eV": {"r²SCAN": -7.93, "HSE06": -8.28, "PBEsol": -7.7}, "initial-state_part_in_r²SCAN_eV": -6.63, "final-state_part_in_r²SCAN_eV": -1.3}], "in_r²SCAN": {"bader_charge_without_and_with_the_hole_e": [-0.3, 0.26], "species'_gain_of_bader_electrons_with_the_hole": 0.44, "correction_for_the_hole's_images_already_included_eV": 2.22}}, {"line": "F 1s", "atom": "F3", "which_is": "F, bonded to C of the surface", "atoms_like_it_with_itself": 1, "bond_lengths_ang": {"surface C": [1.4]}, "height_over_the_clean_face's_outermost_heavy_atom_ang": 1.9, "binding_energy_eV": {"r²SCAN": 691.59, "HSE06": 691.55, "PBEsol": 691.64}, "shifts": [{"from": "free ClF3's F bonded to Cl (the mean of 3 such atoms, at 693.16 eV in r²SCAN, which lie from 692.35 to 694.77)", "eV": {"r²SCAN": -1.58, "HSE06": -1.56, "PBEsol": -1.53}, "initial-state_part_in_r²SCAN_eV": -2.03, "final-state_part_in_r²SCAN_eV": 0.45}], "in_r²SCAN": {"bader_charge_without_and_with_the_hole_e": [-0.68, 0.07], "species'_gain_of_bader_electrons_with_the_hole": 0.26, "correction_for_the_hole's_images_already_included_eV": 2.47}}, {"line": "Si 2p3/2", "atom": "Si4", "which_is": "surface Si bonded to O and 2 C, and to F of the species", "atoms_like_it_with_itself": 2, "bond_lengths_ang": {"O": [1.65], "C": [1.84, 1.85], "species F": [1.61]}, "height_over_the_clean_face's_outermost_heavy_atom_ang": -1.4, "binding_energy_eV": {"r²SCAN": 106.86, "HSE06": 106.89, "PBEsol": 106.71}, "shifts": [{"from": "the substrate's own line", "eV": {"r²SCAN": -0.98, "HSE06": -0.98, "PBEsol": -0.87}, "initial-state_part_in_r²SCAN_eV": -0.99, "final-state_part_in_r²SCAN_eV": 0.01}], "in_r²SCAN": {"bader_charge_without_and_with_the_hole_e": [3.02, 2.57], "correction_for_the_hole's_images_already_included_eV": 2.18}}, {"line": "C 1s", "atom": "C5", "which_is": "surface C bonded to 3 H, and to F of the species", "atoms_like_it_with_itself": 1, "bond_lengths_ang": {"H": [1.09, 1.09, 1.09], "species F": [1.4]}, "height_over_the_clean_face's_outermost_heavy_atom_ang": 1.5, "binding_energy_eV": {"r²SCAN": 292.1, "HSE06": 292.12, "PBEsol": 291.98}, "in_r²SCAN": {"bader_charge_without_and_with_the_hole_e": [0.52, -0.47], "correction_for_the_hole's_images_already_included_eV": 2.45}}, {"line": "C 1s", "atom": "C6", "which_is": "surface C bonded to 3 H, and to Cl of the species", "atoms_like_it_with_itself": 1, "bond_lengths_ang": {"H": [1.09, 1.09, 1.09], "species Cl": [1.79]}, "height_over_the_clean_face's_outermost_heavy_atom_ang": -0.4, "binding_energy_eV": {"r²SCAN": 290.91, "HSE06": 290.91, "PBEsol": 290.81}, "in_r²SCAN": {"bader_charge_without_and_with_the_hole_e": [0.09, -0.92], "correction_for_the_hole's_images_already_included_eV": 2.24}}], "agreement_of_the_functionals": {"shifts_whose_sign_they_agree_on": 4, "shifts_whose_sign_they_disagree_on": 0, "their_mean_span": "0.21 eV, or 7% of the shifts' mean size"}, "clean_face's_top_atoms'_binding_energies_in_r²SCAN_eV": ["C bonded to 3 H and Si, 0.0 Å deep: 289.00", "Si bonded to O and 3 C, 1.4 Å deep: 105.70", "Si bonded to 4 O, 4.9 Å deep: 107.86", "C bonded to 3 H and Si, 0.8 Å deep: 288.84", "C bonded to 3 H and Si, 1.9 Å deep: 288.60", "Si bonded to 4 O, 4.3 Å deep: 107.73"], "structure": {"about": "In Å, with z along the outward normal. The atoms with lines are numbered, and the rest of the species and the slab's nearest atoms follow.", "cell_ang": [[12.857, 0.0, 0.0], [-2.052, 12.692, 0.0], [0.0, 0.0, 24.0]], "atoms": ["F1 0.00 0.00 0.00", "Cl2 -3.59 -0.75 0.31", "F3 -0.42 -0.90 3.39", "Si4 -1.16 3.21 0.09", "C5 -1.09 0.27 3.02", "C6 -4.56 0.50 1.14", "F -1.97 2.62 1.34", "H -1.56 0.11 2.05", "H -0.37 1.08 2.95", "H -1.84 0.50 3.78", "H -5.07 0.03 1.98", "H -5.27 0.89 0.42", "H -3.88 1.28 1.48", "Si 1.16 -1.10 0.15", "O -1.64 2.29 -1.19", "C 0.64 3.06 0.47", "C -1.67 4.97 -0.17", "H 0.89 2.05 0.81", "H 0.91 3.77 1.26", "H -1.95 -0.78 -1.52", "H 1.25 3.29 -0.40", "H -1.72 5.51 0.78", "H -0.94 5.49 -0.80", "H -3.94 4.11 1.22", "H -2.64 5.05 -0.66", "H 1.80 -0.33 2.39", "O 1.94 -1.15 -1.29", "H -0.25 -2.60 1.42", "C 2.33 -0.49 1.44", "C 0.38 -2.72 0.54", "H -4.88 -3.25 0.79"]}, "run_times": ["the ground state of a slab in VASP, in PBEsol and then r²SCAN and then HSE06, with its answer to a field (164 atoms): 2,104 s on 16 vCPUs (AMD EPYC).", "a core hole of a slab in VASP, in PBEsol and then r²SCAN and then HSE06, 6 runs (164 atoms): 842 to 1,187 s each on 16 vCPUs (AMD EPYC, Intel Xeon)."]}